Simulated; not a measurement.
{"formula": "ErB2C2", "space_group": "P4/mbm", "property": "Bader charges", "method": {"name": "r²SCAN, with Bader's analysis of the density", "program": "our DFT code", "known_error": "In our tests on ten compounds of lanthanides with 4f in the core, our DFT code's charge on the lanthanide was 0.03 to 0.08 e higher than VASP's, and no other element's differed by more."}, "notes": ["A Bader charge is not an oxidation state: in a salt it's usually smaller, and in an alloy it also counts how the atoms share the space.", "Our own script averages the atoms' charges, and gives any maximum of the density on a bond between two like atoms of a non-metal or metalloid to those atoms.", "Electrons between the atoms, as in an electride, count as an atom's unless the density has a maximum there.", "The remaining notes are on the crystal's structure and ground state.", "Er is calculated as trivalent, with its 4f electrons held in the core, so their moment and levels are left out. Its PAW file is pslibrary's, regenerated with an added f projector that was set by agreement with VASP."], "values": {"mean_charges_e": {"Er": 1.81, "B": 1.74, "C": -2.64}, "mean_basin_volumes_Å3": {"Er": 13.6, "B": 3.5, "C": 14.4}}, "structure": {"cell": {"a": 5.317, "c": 3.503}, "sites": [["Er", "2a", 0, 0, 0], ["B", "4h", 0.136, 0.636, 0.5], ["C", "4h", 0.3375, 0.8375, 0.5]], "relaxed_in": "r²SCAN", "starting_structure": "a measured one from the Crystallography Open Database"}, "ground_state": {"method": "r²SCAN", "program": "our DFT code", "energy_above_hull_meV_per_atom": 0, "magnetic_order_without_4f_moments": "none"}, "run_times": {"this_property": ["Our DFT code, r²SCAN single point with Bader charges (10 atoms, 882 k-points): 24 s on 4 vCPUs (AMD EPYC)."]}}